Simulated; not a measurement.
{"formula": "TiNb2V2B6", "space_group": "Cmmm", "property": "optical response and colour of a metal", "method": {"name": "r²SCAN", "program": "dft", "known_error": "In our tests on 21 metals, its reflectance near 633 nm missed the measured one by 4 percentage points in the median, but by 19 to 28 in copper, TiN and AuAl₂, and in an earlier test by 38 in VN."}, "notes": ["The spectrum is that of independent particles, without local fields or spin–orbit coupling. The free electrons' damping isn't calculated, but taken as 0.1 eV. The transitions between bands are smeared by 0.1 eV, and their lifetimes, which would smooth peaks and dips, are left out.", "A reflectance is a flat surface's at normal incidence, and the colour is that of its mirror reflection in daylight. They and ε are means over polarisations. The film is free-standing and has that mean ε, and the sunlight is AM1.5G. The sphere is far smaller than the wavelength, and a value for a range is a mean over photon energy. The dip is the lowest clear local minimum from 390 to 750 nm, and its place is only rough.", "The lowest plasmon is taken as the first energy at which ε₁ rises through zero with an ε₂ under 2, or under 5 if that zero is sharp. The strongest peak of energy loss can lie far higher. Over 8 eV ε₁ often grazes zero, so the plasmon can be many eV wide, and another zero could have counted. Its energy hasn't been tested against measurement."], "structure": {"cell": {"a": 3.059, "b": 22.099, "c": 3.184}, "sites": [["Ti", "2a", 0, 0, 0], ["Nb", "4j", 0, 0.1911, 0.5], ["V", "4i", 0, 0.3883, 0], ["B", "4i", 0, 0.2725, 0], ["B", "4j", 0, 0.0818, 0.5], ["B", "4j", 0, 0.4602, 0.5]], "relaxed_in": "r²SCAN", "starting_structure": "a calculated one from the Open Quantum Materials Database"}, "values": {"unscreened_plasma_energy_of_free_electrons_eV": 3.6, "least_unscreened_plasma_energy_over_polarisations_eV": 3.34, "polarisation_of_plasmon_and_onset": "along a", "lowest_plasmon_eV": 22.72, "interband_onset_eV": null, "reflectance_percent": {"450 nm": 47, "550 nm": 49, "633 nm": 52, "650 nm": 53}, "permittivity_at_633_nm": {"ε1": 1.4, "ε2": 19}, "dip_in_reflectance": {"wavelength_nm": 420, "reflectance_percent": 46}, "interband_ε2": {"0.5 eV": 73, "0.75 eV": 53, "1 eV": 42, "1.25 eV": 33, "1.5 eV": 28, "2 eV": 19, "3 eV": 16, "5 eV": 11}, "colour_CIELAB": {"L*": 76, "a*": 1, "b*": 3, "C*": 3}, "sunlight_absorbed_by_an_opaque_piece_percent": 43, "daylight_through_a_10_nm_film_percent": 24, "width_of_hyperbolic_range_eV": 0.0, "absorption_of_a_small_sphere_in_water_um2_per_um3": {"400 to 700 nm": 13, "700 to 1350 nm": 4.8}, "mean_interband_ε2_from_800_to_2500_nm": 44}, "ground_state": {"method": "r²SCAN", "program": "dft", "energy_above_hull_meV_per_atom": 44, "magnetic_order": "none"}, "notes_on_the_results": {"notes": ["The free electrons' plasma energy is 3.60 eV (3.8 along a, 3.6 along b and 3.3 along c). The plasmon is given for light polarised along a, where the crystal conducts best. That polarisation's ε₁ first rises through zero at 1.93 eV, but with an ε₂ of 17 that is too damped to count as a plasmon. The lowest zero that is sharp, or has little loss, is the plasmon at 22.72 eV.", "For light polarised along a, the ε₂ of the transitions between bands is already over 1 at 0.3 eV, the lowest energy that is looked at, so no onset is given. A clear window, in which it stays under 1 just above the plasmon, is looked for only where the plasmon lies under 5 eV.", "At 633 nm, depending on the polarisation, it reflects 50% along a, 54% along b and 52% along c, a contrast of 4 points.", "The absorption of a small sphere of it in water has no strong, clear peak between 0.5 and 5 eV, but rises to 46 μm² per μm³ by 5 eV. The sphere's plasmon needs ε₁ near −3.5 and a small ε₂.", "From 3.55 eV to 4.78 eV, ε₁ is negative for one polarisation and positive for another, and that is the widest of several such stretches. But to count as hyperbolic it has to be larger in size than ε₂ in both, and no such range is 0.05 eV wide. Within that stretch it comes nearest at 4.17 eV, where ε is 0.70 + 13i along a, 1.3 + 12i along b and −1.4 + 14i along c."]}, "run_times": {"this_property": ["r²SCAN single point with independent-particle optics (11 atoms, 630 k-points, 315-point k-mesh for the optics, 105 bands, k·p interpolation between the k-points): 83 s on 4 vCPUs (AMD EPYC)."]}}